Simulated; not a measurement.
{"formula": "Zr2Ni2GaSb", "space_group": "I-42d", "property": "band gap under pressure", "method": {"name": "r²SCAN, from cells of slightly less and more volume with the shape and atoms relaxed, at 0 K", "program": "dft", "known_error": "In our tests of r²SCAN on nine mostly stiff crystals without moments, the gap's dE/d ln V was on average 1.0 eV from the measured one and its dE/dP 7 meV per GPa, though a soft crystal's error per GPa can be many times that."}, "notes": ["The slopes leave out spin–orbit coupling, which can change them.", "The remaining notes are on the crystal's structure and ground state.", "In an intermetallic compound, boride, carbide or silicide of a transition metal, the gap in r²SCAN can be too wide as well as too narrow."], "caution": "Some of these results are doubtful; see the notes after them.", "structure": {"cell": {"a": 6.005, "c": 11.986}, "sites": [["Zr", "8c", 0, 0, 0.2427], ["Ni", "8d", 0.2495, 0.25, 0.125], ["Ga", "4a", 0, 0, 0], ["Sb", "4b", 0, 0, 0.5]], "relaxed_in": "r²SCAN", "starting_structure": "a calculated one from the Open Quantum Materials Database"}, "values": {"gap_slope_with_pressure_meV_per_GPa": 7.2, "gap_slope_with_log_volume_eV": -0.99, "least_direct_gap_slope_with_log_volume_eV": -0.99, "hydrostatic_bulk_modulus_GPa": 136}, "ground_state": {"method": "r²SCAN", "program": "dft", "energy_above_hull_meV_per_atom": 0, "band_gap_eV": 0.71, "band_gap_with_spin_orbit_eV": 0.71, "magnetic_order": "none"}, "notes_on_the_results": {"notes": ["With 2% less and more volume (steps of 0.02 in ln V), and the shape and atoms relaxed, the pressure changes by +2.84 and −2.60 GPa, which is a bulk modulus of 136 GPa. Each 1% of volume changes a by 0.33% and c by 0.34%.", "The r²SCAN gap changes by +20 meV when squeezed and by −20 meV when stretched, so dE/d ln V is −0.99 eV and dE/dP is 7.2 meV per GPa.", "The gap stays direct, so the least direct gap has nearly the same slope.", "A slope of under 1 eV in the volume is within the method's error, so even its sign is unsure."]}, "run_times": {"this_property": ["r²SCAN relaxation in a fixed cell, 5 runs (12 atoms, 200 k-points): from 8 s (1 step) to 23 s (3 steps) on 16 vCPUs (AMD EPYC), summing to 76 s.", "r²SCAN single point with band energies, 3 runs (12 atoms): from 22 s (5×5×5 k-mesh, bands at 31 k-points) to 25 s (147 k-points, bands at 37 k-points) on 4 vCPUs (AMD EPYC), summing to 70 s.", "Together these used 25 vCPU-minutes."]}}